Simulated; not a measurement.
{"formula": "Y3MnFe8", "space_group": "R3m", "property": "magnetic moments under pressure", "method": {"name": "r²SCAN, from cells of slightly less and more volume with the shape and atoms relaxed, at 0 K", "program": "dft", "known_error": "In our tests of r²SCAN on three strongly magnetic metals, the net moment's fall with pressure was within 12% of the measured one in two of them, but three times too small in YFe₂, and in 29 crystals whose d ln m/d ln V was 1 or more, another meta-GGA found no magnetic order in half, and typically differed by a factor of two in the rest."}, "notes": ["The remaining notes are on the crystal's structure and ground state.", "r²SCAN puts the magnetic metals Cr, Fe and Co too low in energy beside many of their compounds, so one that has been made can seem unstable, most of all where that element is among its competing phases.", "r²SCAN can give a metal moments that are too large, or that the real one lacks, and can choose the wrong order."], "caution": "Some of these results are doubtful; see the notes after them.", "structure": {"cell": {"a": 5.13, "c": 24.906}, "sites": [["Y", "3a", 0, 0, 0], ["Y", "3a", 0, 0, 0.1285], ["Y", "3a", 0, 0, 0.5099], ["Mn", "3a", 0, 0, 0.6328], ["Fe", "3a", 0, 0, 0.3171], ["Fe", "3a", 0, 0, 0.8175], ["Fe", "9b", 0.1671, 0.8329, 0.9019], ["Fe", "9b", 0.169, 0.831, 0.3976]], "relaxed_in": "r²SCAN", "starting_structure": "a calculated one from the Alexandria database"}, "values": {"log_moment_slope_with_log_volume": 0.77, "hydrostatic_bulk_modulus_GPa": 93.3}, "ground_state": {"method": "r²SCAN", "program": "dft", "energy_above_hull_meV_per_atom": 91, "magnetic_order": "ferrimagnetic"}, "notes_on_the_results": {"notes": ["With 2% less and more volume (steps of 0.02 in ln V), and the shape and atoms relaxed, in the same magnetic order, the pressure changes by +1.97 and −1.76 GPa, which is a bulk modulus of 93.3 GPa. Each 1% of volume changes a by 0.36% and c by 0.27%.", "The integral of the spin density's size, which is 2.43 μB per atom, changes by −1.52% when squeezed and by +1.54% when stretched, so d ln m/d ln V is 0.77. The net moment changes by −0.150 and +0.172 μB per formula unit.", "Its elastic constants didn't settle whether the structure is mechanically stable, and these results are for it with its symmetry kept."]}, "run_times": {"this_property": ["r²SCAN relaxation in a fixed cell, 7 runs (12 atoms, 500 k-points, spin-polarised): from 62 s to 1.7 min (both of those: 3 steps) on 16 vCPUs (Intel Xeon), summing to 9.6 min."]}}